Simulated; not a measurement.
{"formula": "Ca2Pt4Zn3In", "space_group": "P-4m2", "property": "orbital make-up of the electronic states", "method": {"name": "r²SCAN, with Löwdin's projections of the states", "program": "our DFT code", "known_error": "In our tests on 61 crystals, our DFT code and VASP agreed within 0.05 eV on a centre and 1 point on a share nine times in ten, but another choice of orbitals often changes a share by 10 to 60% of itself, and typically moves a centre by 0.1 eV, or by 0.3 for an early metal's d and 0.7 for a metal's p."}, "notes": ["Our DFT code projects the states on free atoms' orbitals, made orthogonal by Löwdin's method, and our own script averages over energy, so counts and shares are approximate.", "A shell's centre is the mean energy of the middle 80% of its filled states, over all its element's atoms, and its marks are the means around their 10% and 90% points. Its count includes its share of the bonds, so a formally empty shell has one too.", "In our tests against measurement (in arXiv:1505.05245 and arXiv:2007.11150), r²SCAN put the d states of Zn and Cd 1.6 to 3.2 eV too high.", "Energies are from the Fermi level, and states are counted down to −12 eV, or −17 for Zn 3d, In 5s and In 5p. A shell may have gaps between its marks, so its centre is a mean and needn't be a level. Weight in a distant band can pull a mark far out, and the centre too.", "Densities of states are of both spins, and are converged to about 5%, except beside narrow peaks and in dips. Those at the Fermi level are averaged over about 0.1 eV, so beside a steep edge they take in its tail.", "The empty d shell of Ca is projected on for the shares, and not for the counts.", "The d shell of Ca is wide enough to take in part of the neighbours' states, so its weight at the Fermi level can be too high.", "These states are calculated without spin–orbit coupling, which would split In 5p and Pt 5d."], "caution": "Some of these results are doubtful; see the notes after them.", "structure": {"cell": {"a": 4.181, "c": 10.988}, "sites": [["Ca", "2g", 0, 0.5, 0.2314], ["Pt", "1a", 0, 0, 0], ["Pt", "1b", 0.5, 0.5, 0], ["Pt", "2g", 0, 0.5, 0.6479], ["Zn", "1c", 0.5, 0.5, 0.5], ["Zn", "2g", 0, 0.5, 0.8718], ["In", "1d", 0, 0, 0.5]], "relaxed_in": "r²SCAN", "starting_structure": "a calculated one from the Alexandria database"}, "values": {"filled_shells": {"Pt 5d": {"electrons_per_atom": 9.3, "centre_eV": -3.15, "lower_mark_eV": -5.0, "upper_mark_eV": -1.8}, "Zn 3d": {"electrons_per_atom": 10.0, "centre_eV": -7.26, "lower_mark_eV": -7.5, "upper_mark_eV": -6.5}, "In 5s": {"electrons_per_atom": 1.4, "centre_eV": -5.98, "lower_mark_eV": -8.7, "upper_mark_eV": -1.2}, "In 5p": {"electrons_per_atom": 2.5, "centre_eV": -3.62, "lower_mark_eV": -6.9, "upper_mark_eV": -0.5}}, "states_at_the_fermi_level_per_eV_per_atom": 0.33, "mean_states_per_eV_per_atom_in_ranges_from_the_fermi_level": {"−1.5 to 0 eV": 0.33, "−0.3 to 0 eV": 0.34, "0 to 0.3 eV": 0.35, "0 to 1.5 eV": 0.41}, "shares_at_the_fermi_level_percent": {"Pt 5d": 21, "In 5p": 16, "Ca 3d": 15, "In 5s": 3, "Zn 3d": 1, "the rest": 44}, "states_at_the_fermi_level_per_eV_per_atom_of_its_element": {"Ca 3d": 0.25, "Pt 5d": 0.17, "Zn 3d": 0.009, "In 5s": 0.091, "In 5p": 0.53}}, "ground_state": {"method": "r²SCAN", "program": "our DFT code", "energy_above_hull_meV_per_atom": 52, "magnetic_order": "none"}, "notes_on_the_results": {"notes": ["Within 1.5 eV of the Fermi level the density of states, per eV and atom and averaged over about 0.1 eV, is highest (0.56) at the lower end of that range. Within 1.5 eV of the Fermi level it is lowest (0.25) at −0.55 eV.", "The rest of the states lies in shells that aren't named, such as most elements' outer s, or in no orbital, as between the atoms. At the Fermi level it is so large that the named shells are a poor description. Most metals' empty p shells aren't projected on, so their neighbours' counts and shares take in part of that weight."]}, "run_times": {"this_property": ["Our DFT code, r²SCAN single point with density of states, 2 runs (10 atoms, 324 k-points, 1,536-point k-mesh for the density of states): 29 to 38 s each on 16 vCPUs (AMD EPYC).", "Of these, the runs added for the analysis of the shells (methods run: r²SCAN) used 7.7 vCPU-minutes.", "Of these, the runs added for the analysis of the Fermi level (methods run: r²SCAN) used 10 vCPU-minutes.", "A calculation may also rest on runs that weren't added for it."]}}